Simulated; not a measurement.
{"formula": "PdSBrCl", "space_group": "P-1", "property": "orbital make-up of the electronic states", "method": {"name": "r²SCAN+rVV10, with Löwdin's projections of the states", "program": "our DFT code", "known_error": "In our tests on 61 crystals, our DFT code and VASP agreed within 0.05 eV on a centre and 1 point on a share nine times in ten, but another choice of orbitals often changes a share by 10 to 60% of itself, and typically moves a centre by 0.1 eV, or by 0.3 for an early metal's d and 0.7 for a metal's p."}, "notes": ["Our DFT code projects the states on free atoms' orbitals, made orthogonal by Löwdin's method, and our own script averages over energy, so counts and shares are approximate.", "A shell's centre is the mean energy of the middle 80% of its filled states, over all its element's atoms, and its marks are the means around their 10% and 90% points. Its count includes its share of the bonds, so a formally empty shell has one too.", "Energies are from the valence-band top, and states are counted down to −12 eV, or −17 for S 3p, Br 4p and Cl 3p. A shell may have gaps between its marks, so its centre is a mean and needn't be a level. Weight in a distant band can pull a mark far out, and the centre too.", "The shares of the highest filled and the lowest empty state are means over any states that are degenerate with them. Those within 0.3 eV can differ, since a flatter band nearby can outweigh that state.", "The rest of the states lies in shells that aren't named, such as most elements' outer s, or in no orbital, as between the atoms. Most metals' empty p shells aren't projected on, so their neighbours' counts and shares take in part of that weight.", "These states are calculated without spin–orbit coupling, which would split Br 4p.", "The remaining notes are on the crystal's structure and ground state.", "In our tests on compounds of Rh, Ir, Pd, Pt or Au with oxygen or a halogen, the gap in r²SCAN+rVV10 was typically 30 to 50% narrower than HSE06's, which may itself be too wide."], "structure": {"cell": {"a": 4.02, "b": 6.502, "c": 7.931, "alpha": 69.07, "beta": 78.87, "gamma": 78.23}, "sites": [["Pd", "2i", 0.2545, 0.2556, 0.0001], ["S", "2i", 0.1284, 0.4849, 0.1701], ["Br", "2i", 0.1708, 0.7034, 0.5742], ["Cl", "2i", 0.3878, 0.0368, 0.802]], "relaxed_in": "r²SCAN+rVV10", "starting_structure": "a calculated one, made by putting other elements into a structure from the Materials Project or the Crystallography Open Database and relaxing it with the learned potential PET-OMat"}, "values": {"filled_shells": {"Pd 4d": {"electrons_per_atom": 8.8, "centre_eV": -2.25, "lower_mark_eV": -5.1, "upper_mark_eV": -0.6}, "S 3p": {"electrons_per_atom": 4.1, "centre_eV": -4.03, "lower_mark_eV": null, "upper_mark_eV": -0.6}, "Br 4p": {"electrons_per_atom": 5.0, "centre_eV": -2.45, "lower_mark_eV": -5.6, "upper_mark_eV": -0.6}, "Cl 3p": {"electrons_per_atom": 5.4, "centre_eV": -3.07, "lower_mark_eV": -5.0, "upper_mark_eV": -0.9}}, "shares_within_0.3_eV_of_the_valence_band_top_percent": {"Pd 4d": 39, "S 3p": 25, "Br 4p": 21, "Cl 3p": 7, "the rest": 7}, "shares_within_0.3_eV_of_the_conduction_band_bottom_percent": {"Pd 4d": 36, "S 3p": 34, "Cl 3p": 14, "Br 4p": 8, "the rest": 8}, "shares_of_the_highest_filled_state_percent": {"Pd 4d": 36, "Br 4p": 26, "S 3p": 20, "Cl 3p": 12, "the rest": 7}, "shares_of_the_lowest_empty_state_percent": {"Pd 4d": 37, "S 3p": 34, "Cl 3p": 12, "Br 4p": 9, "the rest": 8}}, "ground_state": {"method": "r²SCAN+rVV10", "program": "our DFT code", "energy_above_hull_meV_per_atom": 18, "magnetic_order": "none"}, "notes_on_the_results": {"notes": ["Part of S 3p lies far down, among the s bands, which pull its lower mark down to −6.6 eV, so that isn't given as a value."]}, "run_times": {"this_property": ["Our DFT code, r²SCAN+rVV10 single point with density of states (8 atoms, 112 k-points, 1,008-point k-mesh for the density of states): 21 s on 16 vCPUs (Intel Xeon)."]}}